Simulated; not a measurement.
{"fragment": "O", "formula": "O", "covered_by": "Al(CH3)*, 7 in the cell, or 6.9 a nm²", "face": "RhAl(110)", "about": "Part of a network of reactions for the thermal atomic layer deposition of RhAl on itself. The slab was cut from the crystal at rev-vdW-DF2's lattice (a = 2.990 Å), and is 6.4 Å thick, with its lowest 50% of atoms held and Al and Rh outermost. In rev-vdW-DF2 it had the lowest surface energy of 8 endings of 5 low-index faces that aren't polar, each in its smallest cell, at chemical potentials midway between those of the film's equilibria with its two neighbouring solids. In rev-vdW-DF2's tests of this slab with Cl, CO and an adatom, a finer k-mesh than the energies' moved an energy of adsorption by up to 0.04 eV (2.3%), a wider cell (where the site was the same) by 0.009 eV (0.5%), and more held layers by 0.06 eV (3.7%), where the percentages are of those energies' mean size.", "method": "Plane-wave PAW DFT in our DFT code. rev-vdW-DF2 made the structures and vibrations, from starts that learned potentials proposed, and r²SCAN+rVV10, optB88-vdW and RPBE are single points on those structures. optB88-vdW is close kin to rev-vdW-DF2, so their agreement shows little. RPBE has no dispersion, so it binds large fragments too weakly, to the slab and to each other. A star marks what is adsorbed. Energies are electronic, with no zero-point energy unless they say so. PET-MAD ran with D3 dispersion. The slab is Al32Rh32, with its lowest 32 atoms held, in a cell of 1.01 nm² by 25 Å, with a dipole correction. Its k-mesh is 2×2 shifted for structures and 3×3 for energies, which are extrapolated from a Gaussian smearing of 0.2 eV. Each energy had a search for lower electronic states. rev-vdW-DF2's also tested for a magnet, and the other methods have spin only where it found one. In a bond or a structure the slab's atoms are marked (s) and the layer's (l), and z is from the slab's highest atom under the layer alone. Atoms count as bonded within 1.22 times the sum of their covalent radii plus 0.1 Å, and hollows of different stacking aren't told apart. Wavenumbers are with the slab held still, so by the reduced mass the stretch of a bond to one of its atoms is too low, by up to about half where that atom is much the lighter. The layer is held still too, so the stretch of a heavy atom's bond to one of its light atoms can be several times too low. The layer's copies are spectators, and whatever the equation names is added to them. Every structure has that same count, which stay whole on the slab but are arranged anew, and its energy is taken against the layer alone, as its own search arranged it, which needn't be the lowest way. What is added can squeeze the spectators into the rest of a small cell, which can cost more than on a wide face at this coverage. Only a metal atom that is added, bare or in a complex, may bond to spectators, and not if one of its ligands is their like. Any other bond to one counts as another species, and so as another step. Whether such a layer would form, or last at a process's temperature, isn't tested here.", "the_layer_alone_in_rev-vdW-DF2": {"copies_by_their_bonds": {"Al to 2 Al and 2 Rh": 7}, "contacts_of_bonding_length_between_copies": {"Al–Al": 4}}, "known_errors": ["Against 9 binding energies of H, O and small molecules on Ru, Rh and Ir, derived from measurements, the mean absolute error was 0.33 eV (29% of the mean size) in rev-vdW-DF2, 0.49 (43%) in r²SCAN+rVV10, 0.33 (29%) in optB88-vdW and 0.29 (25%) in RPBE. In rev-vdW-DF2, all of them were too strong. RPBE's error is mostly that of NH₃ and two alkanes, which it binds too weakly or not at all. In rev-vdW-DF2, 7 differences between them of over 0.2 eV (0.61 on average) were 25% off, and 100% had the right sign. So rev-vdW-DF2 missed our pass mark (0.2 eV and 25%, with differences under 50% off and 85% right in sign). Trends between faces are barely tested. No measured case had a halogen, a precursor or a large ligand, or was on Mo or a compound.", "That check is of clean faces. Among spectators only two values were checked, water's binding among O on Ru and CO's barrier to burning among O on Rh (with 0.44 of a layer, against the measured 0.5), and the mean absolute error was 0.18 eV (20% of the mean size) in rev-vdW-DF2, 0.33 (37%) in r²SCAN+rVV10, 0.18 (21%) in optB88-vdW and 0.27 (30%) in RPBE. These are too few for a pass.", "A lower arrangement may exist. A fragment that is no step's reactant has seldom had such a start.", "Of 161 random states and tops on covered faces, a search twice as long from another seed found one lower by over 0.1 eV for 29 (18%), by 1.12 eV at most, and only a higher one for 25. It found one for 1 of the 2 that had none.", "In 14 random cases with no spin in the narrower cells, VASP's r²SCAN+rVV10 gave the saddles' heights over their two ends within 0.008 eV of this program's on average (1.0% of their mean size), and 0.04 eV at worst."], "search": "The learned potential PET-MAD relaxed 64 starts, and then 32 changes to the lowest. One more had DFT's state on the clean face, held while the spectators settled. Some were set aside, as it bonded to a spectator (54 starts); a spectator broke up (6 starts). Another learned potential relaxed the lowest again. DFT relaxed 2 of the proposed structures.", "reaction": "H2O(g) → O* + H2(g)", "its_energy_eV": {"covered": {"rev-vdW-DF2": 0.64, "r²SCAN+rVV10": 0.72, "optB88-vdW": 0.48, "RPBE": 1.12, "range": "0.64 eV, 86% of their mean size (0.24 eV without RPBE)", "signs": "agree"}, "clean": {"rev-vdW-DF2": -0.56, "r²SCAN+rVV10": -0.59, "optB88-vdW": -0.73, "RPBE": -0.13}}, "rise_from_the_clean_face_eV": {"rev-vdW-DF2": 1.2, "r²SCAN+rVV10": 1.31, "optB88-vdW": 1.21, "RPBE": 1.24, "range": "0.11 eV, 9% of their mean size (0.11 eV without RPBE)", "signs": "agree"}, "in_rev-vdW-DF2": {"bonded": "O to 1 Al and 2 Rh", "bonded_on_the_clean_face": "O to 2 Al and 1 Rh", "bonds_to_the_slab_Å": {"O1–Al(s)": [1.75], "O1–Rh(s)": [2.3, 2.3]}, "bader_charge_e": -1.28, "work_function_eV": {"the_layer_alone": 3.89, "with_it": 3.9}, "wavenumbers_cm-1": "204 247 570", "to_the_nearest_spectators_Å": ["O1–Al(l) 3.10", "O1–Al(l) 3.11", "O1–Al(l) 3.55"], "structure_Å": "O1 0.00 0.00 1.18; Al(s) 1.01 -0.71 -0.06; Rh(s) -1.74 -0.67 -0.18; Rh(s) 0.06 1.87 -0.17; Al(l) -2.48 -1.73 1.84; Al(l) 0.82 2.93 1.84; Al(l) 2.85 -2.01 1.88"}, "notes_on_the_results": {"doubts": ["In rev-vdW-DF2 1 of 2 starts of O* didn't stay as they were. The lowest of those bonded to a spectator, or changed or pushed off one, 0.77 eV above the given state."]}, "run_times": ["a search for a fragment's layers with the learned potential PET-MAD (124 atoms): 4,062 s on 16 vCPUs (AMD EPYC).", "anneals by molecular dynamics, and relaxations with a learned potential, and not DFT (99 atoms): 92 s on one shared H100.", "relaxations with a learned potential, and not DFT, 2 runs (99 to 100 atoms): 1 to 2 s each on one shared H100.", "rev-vdW-DF2 relaxation of a slab in our DFT code, 6 runs (99 to 100 atoms): 80 to 195 s each on 16 vCPUs (AMD EPYC).", "rev-vdW-DF2 single point on a slab in our DFT code, with a search for lower electronic states, 3 runs (99 to 100 atoms): 33 to 229 s each on 16 vCPUs (AMD EPYC, Intel Xeon).", "a search for a fragment's poses with the learned potential PET-MAD (65 atoms): 34 s on 16 vCPUs (AMD EPYC).", "a search for a fragment's poses among spectators with the learned potential PET-MAD (100 atoms): 461 s on 16 vCPUs (AMD EPYC).", "a search for spectators' places around a held fragment with the learned potential PET-MAD (100 atoms): 325 s on 16 vCPUs (Intel Xeon).", "r²SCAN+rVV10 single point on a slab in our DFT code, with a search for lower electronic states, 2 runs (99 to 100 atoms): 126 to 147 s each on 16 vCPUs (AMD EPYC, Intel Xeon).", "optB88-vdW single point on a slab in our DFT code, with a search for lower electronic states, 2 runs (99 to 100 atoms): 40 to 44 s each on 16 vCPUs (AMD EPYC).", "RPBE single point on a slab in our DFT code, with a search for lower electronic states, 2 runs (99 to 100 atoms): 39 to 54 s each on 16 vCPUs (AMD EPYC).", "rev-vdW-DF2 force constants of an adsorbate by finite differences in our DFT code (100 atoms): 113 s on 16 vCPUs (AMD EPYC)."]}